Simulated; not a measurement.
{"material": "amorphous SiO₂/largely crystalline HfO₂ with an oxide layer of 50% Mo and 50% Zr", "family": "dipole layers between amorphous silica and largely crystalline hafnia", "design": {"dopant": "Zr", "codopant": "Mo", "share": 50}, "added_cations_1e14_per_cm2": {"Mo": 3.63, "Zr": 3.63}, "method": "Learned potentials made this structure. NEP89 quenched the two films, and PET-MAD relaxed them, and then, with every mass set to 25 u, melted the middle of the stack at 5000 K, held it at 3200 K for 4.5 ps, cooled it to 1400 K in 9 ps and then to 100 K, and relaxed it. r²SCAN at 500 eV (PAW, Γ point, dipole correction) then relaxed it for up to 12 steps, towards 0.12 eV/Å. Atoms tagged 0 stayed where the potentials put them, and those tagged 2 moved as one body. The undoped stacks' and crystalline oxides' values were calculated beforehand in the DFT code, with the same PAW files. A threshold shift is the vacuum step of a blank, which is the same stack with a layer of HfO₂, less this stack's.", "check_against_measurements": "This method missed its check: for six elements, differences between mean shifts were 0.32 V off, where 0.25 was allowed and predicting no change gives 0.44. That supports a large change's direction, and not its size. The other quantities are unchecked. No measured shift was compared for Mo. No measured shift was compared for Zr.", "limits": "There is no silicon channel, gate metal or fixed charge, and the layer was put at the interface by hand. The potentials have no explicit long-range electrostatics. PET-MAD's energies favour large dipoles more than r²SCAN's do, so it probably exaggerates differences between layers. The slab's free faces can set its gap. The melt's height is fixed by an assumed volume for each oxide, which the added thickness mostly repeats.", "note": "This is one small glass. Its step scatters from glass to glass by 0.6 to 1.2 V, depending on the layer, so only the mean of many is a prediction. A state's shares are as the DFT code divides it among the atoms, and another division would give other shares.", "zero_of_the_shifts": "The blank only adds HfO₂ to HfO₂, which should shift nothing, yet its vacuum step lies 0.26 ± 0.05 V from that of the stack with no layer, for an unknown cause. So the zero of these shifts is unsure by about that much, and those from the blank were mostly more negative than the measured ones. This layer's mean shift is negative from the blank and positive from the stack with no layer, so the calculation doesn't show which way it moves a threshold.", "threshold_shift_of_all_cells_V": {"mean": -0.153, "standard_error": 0.071, "cells": 123, "mean_from_the_stack_with_no_layer": 0.115}, "r2SCAN": {"vacuum_step_hafnia_less_silica_eV": -1.208, "slab_gap_eV": 2.953, "highest_filled_state_shares": {"O": 0.95, "Si": 0.0, "Hf": 0.05, "Mo": 0.0, "Zr": 0.0}, "lowest_empty_state_shares": {"O": 0.37, "Si": 0.0, "Hf": 0.03, "Mo": 0.52, "Zr": 0.08}, "threshold_shift_V": -0.4, "largest_force_left_eV_per_angstrom": 0.353, "dopants": {"Mo": {"effective_coordination_number": 3.84, "oxygen_bond_angstrom": 1.782, "share_of_its_oxygens_on_Si": 0.06, "share_of_its_oxygens_on_Hf": 0.29}, "Zr": {"effective_coordination_number": 4.97, "oxygen_bond_angstrom": 2.068, "share_of_its_oxygens_on_Si": 0.32, "share_of_its_oxygens_on_Hf": 0.37}}, "Si_O_Si_bridges": 44, "oxygens_on_one_Si": 8, "O_O_bonds": 0}, "structure_from_the_learned_potentials": {"cell_angstrom": [10.5, 10.5, 30.0], "elements": "O O O Si O Si O Si O O O Si Si O Si O Si O O Si O O O Si Si O O O Si Si O Si O Si O Si O Si O Si O O Si O Si O O O O Si O O O O O O O O O O Si O Si O Si O O O O O Si O Hf Hf O Hf O O O O O O Hf O Hf Hf O Hf O Hf O O O O O Hf Hf Hf O O Hf O Hf O O O O Hf Hf O O O Hf O O O Hf O O Hf O O O Hf O O O O O O Hf O Hf O O O Hf O O Hf O O Hf O O O O O O O O O Mo O Mo O O Zr O O O O O O Mo O Mo Zr Zr Zr O O", "tags": "1110100110100011111010010000001110010101011001001011010100111100100011102221121221221211112211121112121211212121221211222122212121112122121212211111111111111111111111111111", "positions_angstrom": [[2.619, 5.871, 10.031], [3.759, 2.408, 11.919], [4.47, 0.907, 9.872], [3.048, 6.274, 8.504], [5.782, 6.254, 10.119], [3.704, 4.766, 6.039], [3.866, 1.414, 7.55], [10.381, 1.0, 15.524], [0.554, 9.006, 12.062], [5.513, 8.206, 5.424], [6.633, 5.006, 12.127], [8.765, 9.824, 6.357], [5.03, 0.634, 8.366], [2.208, 0.648, 5.601], [2.074, 9.415, 11.555], [0.482, 0.581, 16.953], [5.663, 7.423, 9.005], [6.766, 10.468, 11.579], [8.41, 1.458, 9.885], [8.962, 6.721, 6.548], [4.215, 6.038, 12.286], [8.94, 5.704, 7.828], [10.147, 10.12, 5.513], [2.789, 6.466, 11.525], [7.987, 1.631, 8.344], [7.657, 6.452, 5.578], [0.04, 3.918, 8.985], [5.44, 9.821, 7.475], [5.764, 9.775, 5.868], [8.961, 4.293, 8.625], [6.344, 8.71, 9.729], [6.918, 8.883, 11.247], [0.705, 1.516, 8.958], [3.611, 1.467, 5.949], [2.461, 5.691, 5.436], [5.735, 6.282, 11.739], [8.666, 0.412, 7.547], [7.919, 1.141, 11.393], [1.766, 6.825, 7.683], [0.838, 10.431, 9.068], [6.324, 6.992, 7.622], [7.989, 4.316, 9.943], [4.094, 2.461, 10.369], [6.371, 1.542, 8.416], [6.106, 6.777, 6.016], [9.242, 0.435, 12.038], [8.414, 3.063, 7.695], [5.112, 5.533, 5.613], [2.042, 10.079, 10.095], [1.471, 6.856, 6.074], [8.485, 8.49, 11.388], [10.05, 9.723, 9.757], [4.819, 0.511, 5.273], [1.79, 5.938, 12.645], [8.879, 8.308, 6.953], [5.45, 3.411, 10.252], [3.632, 4.993, 7.66], [3.628, 3.132, 5.627], [2.962, 8.085, 11.432], [0.939, 2.716, 11.375], [9.709, 9.538, 11.324], [9.963, 7.283, 14.167], [1.202, 9.896, 6.019], [1.726, 8.403, 5.54], [6.849, 3.815, 11.007], [1.096, 9.805, 7.623], [4.09, 7.516, 8.703], [7.354, 10.024, 5.54], [7.37, 2.553, 11.923], [2.754, 3.043, 9.573], [1.11, 2.88, 9.758], [10.402, 6.494, 5.806], [4.054, 9.382, 24.293], [9.311, 9.377, 24.306], [5.201, 0.629, 24.727], [5.716, 7.577, 19.354], [9.925, 4.091, 17.25], [0.274, 2.377, 22.909], [9.337, 7.565, 20.413], [5.526, 5.88, 22.908], [5.197, 4.131, 24.723], [1.221, 5.548, 15.654], [4.05, 5.878, 24.293], [8.057, 2.377, 22.723], [2.869, 8.367, 17.316], [1.392, 0.629, 23.191], [6.705, 4.294, 17.214], [5.518, 5.836, 16.566], [1.56, 5.978, 18.592], [8.384, 5.84, 20.69], [0.277, 9.378, 22.91], [8.052, 5.88, 22.722], [1.875, 0.638, 20.964], [4.146, 3.091, 16.83], [4.572, 9.951, 20.253], [1.387, 7.627, 23.187], [2.835, 2.608, 20.541], [5.825, 0.619, 19.351], [6.781, 7.743, 21.131], [2.761, 0.633, 24.666], [2.781, 9.246, 20.625], [10.454, 7.623, 24.721], [2.507, 5.887, 20.499], [5.196, 7.629, 24.724], [9.411, 2.001, 18.65], [7.057, 2.458, 18.984], [8.015, 0.629, 24.684], [5.706, 4.124, 19.337], [4.051, 2.378, 24.295], [4.62, 2.205, 19.628], [2.8, 5.875, 22.704], [9.53, 6.684, 17.383], [1.388, 4.127, 23.188], [2.806, 9.389, 22.706], [3.661, 6.869, 16.009], [5.532, 9.382, 22.914], [8.463, 2.34, 20.507], [9.33, 4.141, 20.423], [2.757, 4.13, 24.662], [9.309, 2.374, 24.305], [0.272, 5.876, 22.905], [3.979, 4.458, 20.397], [8.011, 7.629, 24.679], [6.642, 4.129, 23.205], [10.454, 4.126, 24.723], [3.78, 1.387, 14.457], [2.804, 2.376, 22.705], [6.811, 4.018, 21.066], [2.758, 7.631, 24.656], [9.607, 0.337, 20.416], [8.345, 9.241, 20.631], [7.073, 9.245, 18.999], [9.306, 5.875, 24.304], [6.04, 0.467, 17.298], [8.011, 4.128, 24.679], [8.061, 9.386, 22.723], [0.598, 0.777, 18.918], [10.458, 0.626, 24.726], [1.578, 7.615, 21.13], [6.646, 0.63, 23.208], [7.029, 0.673, 21.003], [5.531, 2.379, 22.915], [6.641, 7.63, 23.206], [1.577, 4.16, 21.104], [2.616, 10.488, 12.645], [6.636, 7.427, 16.796], [2.289, 8.217, 14.078], [10.24, 10.035, 14.686], [6.956, 5.914, 19.334], [4.737, 5.807, 18.343], [0.938, 8.039, 16.425], [2.964, 9.866, 16.11], [6.496, 9.335, 16.591], [5.618, 9.39, 14.97], [0.558, 8.419, 14.725], [8.962, 1.765, 15.742], [6.197, 2.533, 15.112], [2.849, 5.718, 14.404], [1.738, 2.33, 18.965], [0.826, 1.787, 14.496], [4.75, 8.689, 17.854], [1.889, 9.435, 18.807], [2.829, 3.724, 14.153], [8.127, 9.56, 16.286], [0.328, 5.627, 17.248], [6.145, 7.8, 12.205], [4.55, 2.977, 15.176], [3.736, 9.892, 14.379], [2.072, 2.207, 12.979], [8.258, 2.856, 17.221], [4.852, 4.902, 14.85], [3.909, 7.425, 20.232]]}, "structure_after_r2SCAN": {"cell_angstrom": [10.5, 10.5, 30.0], "elements": "O O O Si O Si O Si O O O Si Si O Si O Si O O Si O O O Si Si O O O Si Si O Si O Si O Si O Si O Si O O Si O Si O O O O Si O O O O O O O O O O Si O Si O Si O O O O O Si O Hf Hf O Hf O O O O O O Hf O Hf Hf O Hf O Hf O O O O O Hf Hf Hf O O Hf O Hf O O O O Hf Hf O O O Hf O O O Hf O O Hf O O O Hf O O O O O O Hf O Hf O O O Hf O O Hf O O Hf O O O O O O O O O Mo O Mo O O Zr O O O O O O Mo O Mo Zr Zr Zr O O", "tags": "1110100110100011111010010000001110010101011001001011010100111100100011102221121221221211112211121112121211212121221211222122212121112122121212211111111111111111111111111111", "positions_angstrom": [[2.606, 5.855, 10.017], [3.631, 2.226, 11.989], [4.455, 0.869, 9.872], [3.048, 6.274, 8.504], [5.813, 6.23, 10.087], [3.704, 4.766, 6.039], [3.866, 1.414, 7.55], [10.06, 0.805, 15.406], [0.45, 8.769, 11.917], [5.513, 8.206, 5.424], [6.684, 5.005, 12.116], [8.765, 9.824, 6.357], [5.03, 0.634, 8.366], [2.208, 0.648, 5.601], [1.961, 9.267, 11.552], [0.105, 0.467, 16.879], [5.657, 7.417, 9.0], [6.767, 10.455, 11.582], [8.407, 1.448, 9.884], [8.962, 6.721, 6.548], [4.242, 5.929, 12.222], [8.94, 5.704, 7.828], [10.147, 10.12, 5.513], [2.803, 6.36, 11.542], [7.987, 1.631, 8.344], [7.657, 6.452, 5.578], [0.04, 3.918, 8.985], [5.44, 9.821, 7.475], [5.764, 9.775, 5.868], [8.961, 4.293, 8.625], [6.27, 8.728, 9.728], [6.858, 8.869, 11.238], [0.712, 1.492, 8.962], [3.611, 1.467, 5.949], [2.461, 5.691, 5.436], [5.746, 6.244, 11.706], [8.666, 0.412, 7.547], [7.944, 1.104, 11.394], [1.766, 6.825, 7.683], [0.82, 10.404, 9.071], [6.324, 6.992, 7.622], [7.968, 4.278, 9.934], [4.052, 2.384, 10.459], [6.371, 1.542, 8.416], [6.106, 6.777, 6.016], [9.258, 0.334, 11.988], [8.414, 3.063, 7.695], [5.112, 5.533, 5.613], [1.996, 9.989, 10.115], [1.471, 6.856, 6.074], [8.409, 8.416, 11.296], [9.996, 9.697, 9.682], [4.819, 0.511, 5.273], [1.792, 5.773, 12.624], [8.879, 8.308, 6.953], [5.415, 3.339, 10.405], [3.632, 4.993, 7.66], [3.628, 3.132, 5.627], [2.942, 7.994, 11.536], [0.838, 2.656, 11.369], [9.653, 9.43, 11.236], [9.696, 7.054, 14.36], [1.202, 9.896, 6.019], [1.726, 8.403, 5.54], [6.867, 3.768, 11.045], [1.096, 9.805, 7.623], [4.09, 7.516, 8.703], [7.354, 10.024, 5.54], [7.444, 2.527, 11.953], [2.738, 3.014, 9.644], [1.085, 2.859, 9.77], [10.402, 6.494, 5.806], [3.605, 9.18, 24.235], [8.861, 9.175, 24.247], [4.751, 0.427, 24.669], [5.33, 7.477, 19.193], [9.527, 3.644, 17.013], [-0.175, 2.175, 22.85], [8.868, 7.355, 20.416], [5.077, 5.679, 22.85], [4.747, 3.93, 24.664], [0.974, 5.3, 15.678], [3.601, 5.677, 24.234], [7.607, 2.176, 22.664], [2.637, 8.231, 17.421], [0.942, 0.427, 23.132], [6.593, 4.11, 16.991], [5.363, 5.606, 16.56], [0.967, 5.412, 18.633], [7.897, 5.624, 20.618], [-0.172, 9.177, 22.852], [7.602, 5.679, 22.663], [1.449, 0.459, 20.92], [4.017, 2.844, 16.844], [4.231, 9.581, 20.312], [0.937, 7.426, 23.128], [2.358, 2.396, 20.499], [5.337, 0.34, 19.234], [6.259, 7.547, 21.022], [2.311, 0.432, 24.607], [2.344, 9.086, 20.548], [10.004, 7.422, 24.662], [2.015, 5.64, 20.38], [4.747, 7.428, 24.665], [8.867, 1.717, 18.563], [6.529, 2.292, 18.949], [7.565, 0.428, 24.625], [5.229, 3.888, 19.33], [3.602, 2.177, 24.236], [4.122, 1.91, 19.61], [2.35, 5.674, 22.645], [9.114, 6.249, 17.279], [0.938, 3.925, 23.129], [2.356, 9.188, 22.647], [3.464, 6.88, 16.052], [5.082, 9.18, 22.855], [7.971, 2.132, 20.411], [8.84, 3.926, 20.337], [2.308, 3.928, 24.603], [8.859, 2.173, 24.246], [-0.178, 5.674, 22.846], [3.522, 4.263, 20.363], [7.562, 7.428, 24.62], [6.193, 3.928, 23.146], [10.004, 3.924, 24.664], [3.478, 1.189, 14.523], [2.355, 2.175, 22.646], [6.342, 3.855, 21.032], [2.308, 7.429, 24.597], [9.185, 0.14, 20.394], [7.938, 9.069, 20.602], [6.75, 9.087, 18.929], [8.856, 5.673, 24.246], [6.237, 0.491, 17.215], [7.561, 3.926, 24.62], [7.611, 9.185, 22.664], [0.158, 0.608, 18.831], [10.008, 0.424, 24.667], [1.258, 7.408, 21.063], [6.197, 0.428, 23.149], [6.547, 0.456, 20.9], [5.081, 2.178, 22.856], [6.192, 7.428, 23.147], [1.113, 3.964, 21.055], [2.385, 10.316, 12.711], [6.15, 7.36, 17.136], [1.947, 7.939, 14.165], [10.052, 9.799, 14.646], [6.465, 5.708, 19.27], [4.36, 5.411, 18.174], [0.689, 7.791, 16.651], [2.514, 9.707, 16.092], [6.321, 9.241, 16.621], [5.352, 9.272, 15.076], [0.296, 8.176, 14.949], [8.577, 1.424, 15.535], [5.906, 2.424, 14.928], [2.573, 5.604, 14.502], [1.257, 2.18, 18.923], [0.519, 1.621, 14.409], [4.489, 9.094, 17.844], [1.489, 9.414, 18.752], [2.587, 3.552, 14.185], [7.937, 9.112, 16.191], [-0.111, 5.154, 17.172], [6.1, 7.774, 12.194], [4.257, 2.788, 15.148], [3.412, 9.672, 14.463], [1.874, 2.043, 12.989], [7.696, 2.387, 17.048], [4.522, 4.785, 14.91], [3.201, 7.325, 19.392]]}, "run_times": ["melt and quench of 2 cells with the learned potential PET-MAD, 64 runs (172 atoms): 2,144 to 6,633 s each on 4 vCPUs (AMD EPYC, Intel Xeon).", "r²SCAN relaxation, 127 runs (172 atoms): 118 to 975 s each on 16 vCPUs (AMD EPYC, Intel Xeon).", "HSE06 single point, 4 runs (172 atoms): 532 to 841 s each on 16 vCPUs (AMD EPYC)."]}